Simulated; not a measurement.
{"property": "core-level binding energies and their shifts (XPS)", "surface": "bare Pt(111)", "species": "SiH2Cl2 (dichlorosilane), after a reaction on the surface. It is split into Cl2Si (bonded to the surface's Pt) and 2 × H (bonded to the surface's Pt). Within the adsorbate 2 Si–H bonds opened.", "structure_from": "r²SCAN+rVV10 in our DFT code relaxed it, after a search with a learned potential. That search was for the whole adsorbate and met this product on the way, so other products may lie lower, and the barrier to it wasn't calculated. In that functional it lies at -3.38 eV from the clean slab and the free adsorbate.", "series": ["Core levels of the products of the adsorption of the chlorosilanes on bare Pt(111), changing the number of Cl", "Core levels of the products of the adsorption of the disubstituted silanes, SiH2X2, on bare Pt(111), changing the group X", "Core levels of the products of the adsorption of SiH2Cl2 on the close-packed faces of bare metals, changing the metal"], "slab": "The slab was cut from the bulk crystal, with 4 atomic layers. The lowest 2 are held at the bulk's places. Here its cell has 64 Pt, Si, 2 H and 2 Cl in all, on 1.07 nm², which makes 0.94 of the added species per nm².", "definition": "A binding energy is the energy that takes one electron out of that atom's core shell, with the other electrons relaxed and the nuclei held, as in the main line of an X-ray photoelectron spectrum (XPS). It counts from the Fermi level. For a shift from a gas, the clean face's work function is added. A shift is this line less the other, so that a positive one is a higher binding energy. Its initial-state part is the change in the depth of the shell's Kohn–Sham level without a hole, and its final-state part is the rest, which is negative where the hole is better screened. Satellites, multiplets and vibrations are left out.", "method": "Plane-wave PAW DFT in VASP 6.6.1, in r²SCAN, RPBE and PBEsol, all on that one structure, with a cutoff of 450 eV, real-space projectors, Gaussian smearing of 0.15 eV, a Γ-centred 3×3 mesh, and the Coulomb kernel cut off across the vacuum. The PAW files are Pt, Si_GW, H and Cl_GW. Each energy is the difference of two self-consistent total energies, with and without the hole (ΔSCF). The hole is spherical and has no spin, and the rest of the core is frozen. The runs have no spin. The electron goes to the Fermi level. Our own classical correction, for a charge and its mirror image with the calculated dipole, takes out the repulsion of the hole's periodic images. Charges are Bader's, from critic2, and count the hole's own. They're only a rough guide to a shift, since a hole makes its atom's basin swell, and the border between two atoms of one element moves easily. So a species' gain of Bader electrons overstates what the hole draws from the slab, most of all where its atom is bonded to the surface. A bond here is a distance within about 0.4 Å of the sum of two covalent radii. For H that is 0.3 Å, so a line's fragment may be named without an H that bridges to the surface.", "scale": "The calculation gives only differences, so each functional is made to match one measured line of each element, which no shift depends on: Si 2p3/2 at 107.1 eV in SiH4 gas (our estimate from the 107.3 eV that Ozaki et al., 2016 give for Si 2p, which we take for the doublet's centre); Cl 2p3/2 at 207.39 eV in HCl gas (as given by Beach, 1985); Pt 4f7/2 at 71.07 eV from the Fermi level in platinum (as given by NIST Technical Note 1289).", "known_errors": "Our lab check was on faces of metals, clean and with atoms or small molecules. r²SCAN missed 19 measured shifts of the substrate's own top atoms by 0.07 eV on average, or 20% of their mean size (RPBE by 0.06 eV and PBEsol by 0.06 eV), and by 0.1 at most, and had the right sign in 15 of the 15 of 0.2 eV or more. It missed 34 binding energies by 0.20 eV on average, or 0.05% (RPBE by 0.26 eV and PBEsol by 0.27 eV), and by 0.7 at most. In a change of those from one species or surface to another it missed by 0.29 eV, or 23% of the changes' mean size. That met our own marks. It had no case like this one, with such a species on this sort of substrate, so these values' errors may be larger. On the molecules by which we chose the PAW files, r²SCAN's shifts differed on average from those of all-electron PySCF, whose whole core relaxes, by 0.18 eV for Si (7%; 6 molecules; 0.11 eV in the final-state part alone), 0.09 eV for Cl (3%; 7 molecules; 0.03 eV in the final-state part alone) and 0.03 eV for Pt (2%; 3 molecules; 0.05 eV in the final-state part alone). In tests on Al, Cu or Ru, a line moved by 0.02 eV on average and 0.07 at most with the holes twice as far apart, at the same coverage (6 holes, in PBEsol); by 0.01 eV on average and 0.02 at most with a finer k-mesh (6 holes, in PBEsol); by 0.04 eV on average and 0.14 at most with a cutoff of 600 eV and exact projectors (6 holes, in r²SCAN). At the top of a tall species the holes' distance moved one by 0.11 eV. No thicker slab of a metal was tested. No shift of a surface species from a free molecule was checked against measurements, and such a one also has the error of the face's vacuum level. The lines are for this coverage, and include the field of the species in the other cells. In three PBEsol tests outside metals, a quarter of the coverage moved a line by 0.14 to 0.37 eV, or 14 to 27% of the species' change to the vacuum level. A line also depends on its structure: bonds 0.02 Å shorter moved one molecule's Hf 4f by 0.22 eV.", "substrate": {"about": "Its own lines are of a hole in a supercell of 64 atoms of the bulk crystal, at the slab's calculated lattice. The scales' crystals have lattices of their own, so even a pure metal's line can differ a little from the one that sets its scale.", "binding_energy_eV": {"Pt 4f7/2": {"r²SCAN": 71.06, "RPBE": 71.06, "PBEsol": 71.06}}, "clean_face's_work_function_eV": {"r²SCAN": 5.79, "RPBE": 5.53, "PBEsol": 5.84}, "work_function_with_the_species_in_r²SCAN_eV": 5.66}, "lines": [{"line": "Si 2p3/2", "atom": "Si1", "which_is": "Si in Cl2Si, bonded to 2 Cl, and to 2 Pt of the surface", "atoms_like_it_with_itself": 1, "bond_lengths_ang": {"Cl": [2.05, 2.05], "surface Pt": [2.28, 2.28]}, "height_over_the_clean_face's_outermost_heavy_atom_ang": 2.0, "binding_energy_eV": {"r²SCAN": 100.8, "RPBE": 100.76, "PBEsol": 100.8}, "shifts": [{"from": "free SiH2Cl2's Si bonded to 2 H and 2 Cl", "eV": {"r²SCAN": -2.26, "RPBE": -2.39, "PBEsol": -2.1}, "initial-state_part_in_r²SCAN_eV": 1.03, "final-state_part_in_r²SCAN_eV": -3.29}], "in_r²SCAN": {"bader_charge_without_and_with_the_hole_e": [2.41, 1.34], "species'_gain_of_bader_electrons_with_the_hole": 1.62, "correction_for_the_hole's_images_already_included_eV": -0.01}}, {"line": "Cl 2p3/2", "atom": "Cl2", "which_is": "Cl in Cl2Si, bonded to Si", "atoms_like_it_with_itself": 2, "bond_lengths_ang": {"Si": [2.05]}, "height_over_the_clean_face's_outermost_heavy_atom_ang": 3.2, "binding_energy_eV": {"r²SCAN": 198.73, "RPBE": 198.76, "PBEsol": 198.71}, "shifts": [{"from": "free SiH2Cl2's Cl bonded to Si", "eV": {"r²SCAN": -1.94, "RPBE": -2.09, "PBEsol": -1.91}, "initial-state_part_in_r²SCAN_eV": 0.61, "final-state_part_in_r²SCAN_eV": -2.55}], "in_r²SCAN": {"bader_charge_without_and_with_the_hole_e": [-0.71, -0.04], "species'_gain_of_bader_electrons_with_the_hole": 0.66, "correction_for_the_hole's_images_already_included_eV": -0.07}}, {"line": "Pt 4f7/2", "atom": "Pt3", "which_is": "surface Pt bonded to H and 9 Pt, and to Si of the species", "atoms_like_it_with_itself": 2, "bond_lengths_ang": {"H": [1.86], "Pt": "2.79 to 2.91", "species Si": [2.28]}, "height_over_the_clean_face's_outermost_heavy_atom_ang": 0.2, "binding_energy_eV": {"r²SCAN": 71.72, "RPBE": 71.63, "PBEsol": 71.59}, "shifts": [{"from": "the substrate's own line", "eV": {"r²SCAN": 0.66, "RPBE": 0.57, "PBEsol": 0.52}, "initial-state_part_in_r²SCAN_eV": 0.12, "final-state_part_in_r²SCAN_eV": 0.54}], "in_r²SCAN": {"bader_charge_without_and_with_the_hole_e": [-0.46, -0.32], "correction_for_the_hole's_images_already_included_eV": 0.0}}, {"line": "Pt 4f7/2", "atom": "Pt4", "which_is": "surface Pt bonded to H and 9 Pt", "atoms_like_it_with_itself": 4, "bond_lengths_ang": {"H": [1.86], "Pt": "2.73 to 2.86"}, "height_over_the_clean_face's_outermost_heavy_atom_ang": 0.0, "binding_energy_eV": {"r²SCAN": 70.88, "RPBE": 70.85, "PBEsol": 70.84}, "shifts": [{"from": "the substrate's own line", "eV": {"r²SCAN": -0.18, "RPBE": -0.21, "PBEsol": -0.22}, "initial-state_part_in_r²SCAN_eV": -0.39, "final-state_part_in_r²SCAN_eV": 0.21}], "in_r²SCAN": {"bader_charge_without_and_with_the_hole_e": [-0.03, 0.03], "correction_for_the_hole's_images_already_included_eV": 0.0}}], "agreement_of_the_functionals": {"shifts_whose_sign_they_agree_on": 4, "shifts_whose_sign_they_disagree_on": 0, "their_mean_span": "0.16 eV, or 13% of the shifts' mean size"}, "clean_face's_top_atoms'_binding_energies_in_r²SCAN_eV": ["Pt bonded to 9 Pt, 0.0 Å deep: 70.72", "Pt bonded to 12 Pt, 2.3 Å deep: 71.01"], "structure": {"about": "In Å, with z along the outward normal. The atoms with lines are numbered, and the rest of the species and the slab's nearest atoms follow.", "cell_ang": [[11.102, 0.0, 0.0], [-5.551, 9.615, 0.0], [0.0, 0.0, 21.0]], "atoms": ["Si1 0.00 0.00 0.00", "Cl2 0.00 -1.63 1.25", "Pt3 1.41 -0.05 -1.79", "Pt4 2.79 -2.54 -1.92", "Cl 0.00 1.61 1.26", "H 2.86 -0.91 -1.02", "Pt -1.41 -0.05 -1.80", "Pt 4.17 -4.89 -1.97", "Pt 1.39 -4.89 -1.97", "Pt 5.55 -2.51 -1.98", "Pt 2.77 -4.07 -4.25", "Pt 0.00 -2.55 -1.98", "Pt 2.80 2.37 -1.97", "Pt 0.00 2.37 -1.96", "Pt 4.20 -0.05 -1.92", "Pt 4.16 -1.67 -4.24", "Pt 1.39 -1.66 -4.21", "Pt 2.76 0.71 -4.21", "Pt 0.00 0.71 -4.20", "H -2.86 -0.91 -1.02"]}, "run_times": ["the ground state of a slab in VASP, in PBEsol and then RPBE and then r²SCAN (69 atoms): 2,282 s on 16 vCPUs (AMD EPYC).", "a core hole of a slab in VASP, in PBEsol and then RPBE and then r²SCAN, 4 runs (69 atoms): 1,240 to 2,764 s each on 16 vCPUs (AMD EPYC, Intel Xeon)."]}